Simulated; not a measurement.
{"formula": "CaCo5Zn7", "space_group": "Imm2", "property": "magnetocrystalline anisotropy and orbital moments", "method": {"name": "r²SCAN with spin–orbit coupling, in the projected form, by second variation, summed by tetrahedra, without the spins' canting", "program": "dft", "known_error": "On 20 ferromagnetic metals in our tests, given their measured structures and orders, it had the measured easy direction for 16 and the anisotropy constant within a factor of two for 10, but another order can reverse its sign. r²SCAN has no unique form for spins that can tilt. On 60 random magnets with small cells, in the DFT code but with smearing, older PAW data and coarser k-meshes, the spin–orbit part in its multicollinear form, which we trust less, differed from the projected form's by a median of 21%, and had the other sign for 6."}, "notes": ["The anisotropy field is 2K/M, the magnetic hardness is √(K/μ₀M²), and the bound on the energy product is for a coercivity as large as that field.", "The anisotropy is for 0 K, and includes the dipolar energy. We haven't tested the orbital moments against measurements.", "An element's sites are numbered as they come in the structure.", "The remaining notes are on the crystal's structure and ground state.", "r²SCAN puts the magnetic metals Cr, Fe and Co too low in energy beside many of their compounds, so one that has been made can seem unstable, most of all where that element is among its competing phases.", "r²SCAN can give a metal moments that are too large, or that the real one lacks, and can choose the wrong order."], "values": {"anisotropy_constant_MJ_per_m3": 1.27, "anisotropy_energy_meV_per_magnetic_atom": 0.28, "easy_axis": "c", "hard_axis": "a", "direction_is_clear_of_the_k_point_error": true, "anisotropy_field_T": 7.0, "magnetic_hardness_parameter": 2.76, "bound_on_the_energy_product_kJ_per_m3": 42, "spin_magnetisation_T": 0.46, "orbital_moments_μB": {"spins along c": {"Ca": -0.004, "Co1": 0.095, "Co2": 0.088, "Zn1": -0.003, "Zn2": -0.004, "Zn5": 0.001}, "spins along b": {"Ca": -0.002, "Co1": 0.081, "Co2": 0.072, "Zn1": -0.001, "Zn2": -0.001, "Zn5": -0.002}}}, "structure": {"cell": {"a": 4.883, "b": 8.543, "c": 8.627}, "sites": [["Ca", "2a", 0, 0, 0], ["Co", "2b", 0, 0.5, 0.264], ["Co", "8e", 0.2478, 0.2455, 0.7599], ["Zn", "2a", 0, 0, 0.3376], ["Zn", "2a", 0, 0, 0.6677], ["Zn", "2b", 0, 0.5, 0.7363], ["Zn", "4d", 0, 0.282, 0.5067], ["Zn", "4d", 0, 0.3438, 0.0102]], "relaxed_in": "r²SCAN", "starting_structure": "a calculated one from the Alexandria database"}, "ground_state": {"method": "r²SCAN", "program": "dft", "energy_above_hull_meV_per_atom": 41, "magnetic_order": "ferromagnetic"}, "notes_on_the_results": {"notes": ["Spin–orbit coupling is added to the collinear state by second variation. In r²SCAN the spin moments within atomic spheres are Ca −0.06, Co1 1.81, Co2 1.57, Zn1 −0.04, Zn2 −0.04, Zn3 −0.04, Zn5 −0.04 μB.", "The easiest direction is c. Spins along b cost 0.285 meV per magnetic atom more, and along a, the hardest, 0.310. The barrier between the first two is K = 1.27 MJ/m³, to within about 0.04 from the k-points and how they are summed.", "In meV per magnetic atom, the energy along b less that along c is made of +0.280 from spin–orbit coupling in second variation with smearing, +0.020 from removing the smearing and −0.015 from the dipolar fields between the atoms (without a sample's shape). Half the change in each element's spin–orbit energy is Ca −0.001, Co +0.283, Zn −0.009. That splits what two elements cause together equally between them, and would add up to the first part if second order were exact.", "Orbital moments are means over a site's atoms, projected on orthogonalised (Löwdin) atomic orbitals, in second variation, and positive where parallel to the atom's spin.", "The dipolar part is summed over the spin density of the run without spin–orbit coupling. It leaves out each atom's field on itself, taking an atom to be all the points that lie nearest to it.", "In its projected form, r²SCAN sees the spin density only along the direction that is being tested, so a tilt of the spins away from that direction has no exchange field. Symmetry lets the spins cant when they lie along some of these directions. The projected form leaves out the energy of that canting, which can exceed the whole anisotropy, and reverse its sign.", "The finest k-mesh has 2,592 points. The directions' energies are summed on it by tetrahedra, which have no smearing but converge more slowly with the k-mesh. The density, the spin and orbital moments and the elements' shares have a Gaussian smearing of 0.1 eV. The PAW data and the cutoff, of 561 eV, are the defaults of the DFT code."]}, "run_times": {"this_property": ["r²SCAN single point (13 atoms, 324 k-points, spin-polarised): 60 s on 8 vCPUs (Intel Xeon).", "NumPy and SciPy, dipolar sum over the spin density: 6 s on 8 vCPUs (Intel Xeon).", "r²SCAN single point with force-theorem magnetic anisotropy, continued from the converged state (13 atoms, 324 k-points, 2,592-point k-mesh for the non-self-consistent bands, spin-polarised): 9.1 min on 8 vCPUs (Intel Xeon).", "Together these used 81 vCPU-minutes."]}}